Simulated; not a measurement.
{"formula": "GaIrO4", "space_group": "I4_1md", "property": "surface energy and work function", "of": {"face": "(1 0 1)", "terminations": ["Ga, with O at 0.82 Å beneath it as cut", "O, with IrO2 at 0.24 Å, O at 0.47 Å and Ir at 1.36 Å beneath it as cut"]}, "method": {"name": "r²SCAN on a slab", "program": "dft", "known_error": "In our r²SCAN tests on four faces of Fe and Ni, work functions were 0.25 to 1.0 eV too low, and Fe's mean surface energy matched measurement; other magnets' are untested."}, "notes": ["The slab was started in the crystal's magnetic order, and no other was tried at the face.", "The surface stress is rough: in our test on one face of a metal, it went from 0.8 to 1.9 N/m with the mesh and the thickness.", "The moments are sizes, for each element's outermost atoms, however deep those lie. Each is within a sphere whose radius is about 0.4 of its atom's shortest bond, so a change in that bond at the face changes the value by that alone.", "The cut breaks 14.3 Ga–O (1.94 to 2.02 Å) and 3.6 Ir–O (1.98 Å) bonds per nm², for the two new faces together.", "The slab's two sides differ, so its energy and stress are their means, and any pair of numbers is in the order of the terminations.", "The slab is bare and stoichiometric. A learned potential (PET-OMat) chose its cut and starting positions, from which r²SCAN relaxed it, with its middle held. A reconstruction may have been missed, and no other thickness was tried.", "The values leave out spin–orbit coupling.", "The remaining notes are on the crystal's structure and ground state.", "Without a U, r²SCAN can turn an insulating oxide or halide with moments into a metal.", "The magnetic orders were compared without spin–orbit coupling, which is strong on Ir, and can change which is lowest.", "r²SCAN can give a metal moments that are too large, or that the real one lacks, and can choose the wrong order."], "caution": "The crystal's structure or ground state is in some doubt; see the notes after the results.", "structure": {"cell": {"a": 6.349, "c": 6.137}, "sites": [["Ga", "4a", 0, 0, 0], ["Ir", "4a", 0, 0, 0.4872], ["O", "8b", 0, 0.1948, 0.2429], ["O", "8b", 0, 0.1953, 0.7396]], "relaxed_in": "r²SCAN", "starting_structure": "a calculated one, made by putting other elements into a structure from the Materials Project or the Crystallography Open Database and relaxing it with the learned potential PET-OMat", "slab": {"atoms": 36, "thickness_A": 13.2, "surface_cell": {"a": 5.44, "b": 5.44, "gamma": 108.6}}}, "values": {"mean_surface_energy_J_per_m2": 1.72, "work_function_eV": [4.18, 6.22], "mean_tensile_surface_stress_averaged_over_directions_N_per_m": -0.8, "outer_atoms_move_out_from_slab_middle_A": [{"Ga": -0.51}, {"O": -0.08}], "moment_within_spheres_of_topmost_atoms_μB": [{"Ir": 0.41}, {"Ir": 0.09}], "their_moment_within_spheres_in_the_crystal_μB": [{"Ir": 0.52}, {"Ir": 0.52}]}, "ground_state": {"method": "r²SCAN", "program": "dft", "energy_above_hull_meV_per_atom": 0, "magnetic_order": "antiferromagnetic"}, "notes_on_the_results": {"notes": ["The remaining notes are on the crystal's structure and ground state.", "Spin–orbit coupling takes the ground state's density of states at the Fermi level from 0.13 to 0.24 per eV per atom.", "By the formula's charges, its Ir has four 5d electrons, and in an octahedron spin–orbit coupling usually leaves such an ion with no moment (J = 0). So the real crystal may well have no moments on Ir, and no order of them. In our tests K₂OsBr₆ and Ba₂YIrO₆ kept their moments even with the coupling, though both are really non-magnetic (Warzanowski et al., doi:10.1103/PhysRevB.108.125120, 2023; and Hammerath et al., arXiv:1707.06027, 2017).", "Spin–orbit coupling takes the ground state's largest spin moment from 0.53 to 0.33 μB."]}, "run_times": {"this_property": ["The learned potential PET-OMat, first guess at the structure, which DFT may not use (12 atoms): 8 s on 4 vCPUs (AMD EPYC).", "The learned potential PET-OMat, screening and relaxations of candidate slabs, 3 runs (at most 96 atoms): from 2.3 min (1 face) to 6.8 min (13 faces) on 16 vCPUs (AMD EPYC), summing to 11 min.", "r²SCAN relaxation in a fixed cell, 4 runs (spin-polarised, cell with vacuum, 6 steps): from 85 s to 2.5 min (both of those: 36 atoms, 49 k-points) on 16 vCPUs, summing to 7.4 min.", "r²SCAN single point, 6 runs (spin-polarised): from 62 s (12 atoms, 1,500 k-points) to 2.6 min (36 atoms, 100 k-points, cell with vacuum) on 16 vCPUs (AMD EPYC), summing to 11 min.", "Together these used 7.9 vCPU-hours.", "These runs were for 3 cuts of its faces together."]}}